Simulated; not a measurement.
{"formula": "Pt(NH3)2(OH)2Cl2", "space_group": "P2_1/m", "property": "Bader charges", "method": {"name": "r²SCAN+rVV10, with Bader's analysis of the density", "program": "our DFT code", "known_error": "In our tests on over 100 crystals, our DFT code's and VASP's mean charges of an element differed by 0.01 e in the median, and by about 0.3 e at most, in perchlorates, where our DFT code's match a calculation with all the electrons."}, "notes": ["Sites are numbered by element in the order of the structure's list, and are given only where an element's atoms differ by 0.05 e or more.", "A Bader charge is not an oxidation state: in a salt it's usually smaller, and in an alloy it also counts how the atoms share the space.", "Our own script averages the atoms' charges, and gives any maximum of the density on a bond between two like atoms of a non-metal or metalloid to those atoms.", "The values leave out spin–orbit coupling.", "The remaining notes are on the crystal's structure and ground state.", "In a crystal of molecules, the gap in r²SCAN+rVV10 was typically 35 to 45% narrower than by G₀W₀ in our tests."], "structure": {"cell": {"a": 6.379, "b": 7.395, "c": 6.565, "beta": 89.34}, "sites": [["N", "4f", 0.2018, 0.0259, 0.2636], ["H", "2e", 0.1818, 0.25, 0.7018], ["H", "2e", 0.8295, 0.25, 0.1045], ["H", "4f", 0.1123, 0.0739, 0.1459], ["H", "4f", 0.146, 0.0817, 0.3981], ["H", "4f", 0.3515, 0.0712, 0.2423], ["Pt", "2e", 0.7961, 0.25, 0.7333], ["O", "2e", 0.0763, 0.25, 0.5958], ["O", "2e", 0.9404, 0.25, 0.0013], ["Cl", "2e", 0.4694, 0.25, 0.8966], ["Cl", "2e", 0.6483, 0.25, 0.4088]], "relaxed_in": "r²SCAN+rVV10", "starting_structure": "a calculated one from the Open Quantum Materials Database"}, "values": {"mean_charges_e": {"N": -1.11, "H": 0.5, "Pt": 1.41, "O": -1.08, "Cl": -0.52}, "charges_of_unlike_sites_e": {"H1": 0.59, "H2": 0.58, "H3": 0.47, "H4": 0.49, "H5": 0.44}, "mean_basin_volumes_Å3": {"N": 13.2, "H": 2.7, "Pt": 13.3, "O": 16.1, "Cl": 30.4}}, "ground_state": {"method": "r²SCAN+rVV10", "program": "our DFT code", "energy_above_hull_meV_per_atom": 73, "magnetic_order": "none"}, "run_times": {"this_property": ["Our DFT code, r²SCAN+rVV10 single point with Bader charges (30 atoms, 128 k-points): 12 s on 16 vCPUs (AMD EPYC)."]}}